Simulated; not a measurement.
{"formula": "K2CaHgF6", "space_group": "P2_1/c", "property": "band gap", "method": {"name": "HSE06, without phonons or spin–orbit coupling, but for the values that name the coupling", "program": "dft"}, "notes": ["The change that spin–orbit coupling makes to the gap is from HSE06 made self-consistent with it.", "Coordinates of k are in the reciprocal axes of the conventional cell."], "values": {"band_gap_eV": 5.31, "gap_type": "indirect", "valence_top_at": "zone-boundary point k = (0.5, 0, 0)", "conduction_bottom_at": "Γ", "least_direct_gap_eV": 5.57, "least_direct_gap_at": "Γ", "band_gap_with_spin_orbit_eV": 5.2, "least_direct_gap_with_spin_orbit_eV": 5.44}, "structure": {"cell": {"a": 6.139, "b": 6.306, "c": 10.649, "beta": 125.02}, "sites": [["K", "4e", 0.2647, 0.0491, 0.7504], ["Ca", "2a", 0, 0, 0], ["Hg", "2d", 0.5, 0, 0.5], ["F", "4e", 0.1533, 0.0354, 0.2466], ["F", "4e", 0.2525, 0.7123, 0.0513], ["F", "4e", 0.3389, 0.2034, 0.048]], "relaxed_in": "r²SCAN", "starting_structure": "a calculated one from the Alexandria database"}, "ground_state": {"method": "r²SCAN", "program": "dft", "energy_above_hull_meV_per_atom": 18, "band_gap_eV": 3.94, "band_gap_with_spin_orbit_eV": 3.82, "magnetic_order": "none"}, "notes_on_the_results": {"on_the_method": {"known_error": "In our tests on ten ionic halides to which it gave 4 to 6 eV, HSE06 was 1.1 to 2.6 eV narrower than the measured band gap."}}, "run_times": {"this_property": ["HSE06 single point with band energies, 2 runs (20 atoms): 12 s (18 k-points, bands at 7 k-points) and 21 s (12 k-points, bands at 1 k-point) on 16 vCPUs.", "HSE06+SOC single point with band energies (20 atoms, 12 k-points, bands at 1 k-point): 65 s on 32 vCPUs (Intel Xeon).", "Together these used 43 vCPU-minutes."]}}